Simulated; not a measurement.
{"material": "amorphous Si₀.₅Zn₀.₅O₀.₉₁N₀.₃₉ on Si", "family": "amorphous insulators on silicon, germanium and other cubic channels", "design": {"channel": "Si", "host": "Zn", "guest": "Si", "share": 0.5, "nitrogen": 0.3}, "what": "one cell of amorphous Si₀.₅Zn₀.₅O₀.₉₁N₀.₃₉", "formula": "Zn28N22O51Si28", "method": "Quenched from the melt with the learned potential PET-MAD, which also gave the vibrations, and relaxed with its cell in r²SCAN (our DFT code). The gap with vibrations is from one snapshot, so its difference from the gap at rest is noisy. A gap is at Γ. It passes over one filled level for every 20 anions, and up to as many empty ones that are spread over fewer than ten atoms. The optical permittivity is from r²SCAN in VASP.", "check_against_measurements": {"summary": "This method failed its check, against internal photoemission from one group on 12 channels and photoemission from seven groups on silicon. Between channels, a change in the insulator's conduction edge over the channel's valence edge was 0.68 eV off (root mean square), where 0.5 was allowed and predicting no change gives 0.70. A change of insulator was 0.69 eV off for electrons, against 0.64, and 0.87 for holes, against 0.92. Without silica, both were about twice as far off as predicting no change. Against internal photoemission, the conduction edges of insulators other than silica lay 0.5 eV too low on silicon, on average, and 0.5 eV too high on germanium. Barriers for holes were 0.7 eV too high on average, and Al₂O₃'s and HfO₂'s on silicon 0.9 to 2.3 eV too high. Nine of the alloy channels weren't compared, SiGe among them. The channel's gap, which the barrier for electrons subtracts, is unchecked, as are the density, the permittivity and the bonds.", "properties": {}}, "caveats": ["By our own rule, a cell is partly crystallised if its cations' strongest Bragg peak is over half a perfect crystal's. Glassy ones have 0.15 to 0.4 of it, and some lie between.", "The hybrid's gaps of these glasses can miss those of real films by about 2 eV either way. Silica's is 9.9 eV against a measured 8.9 (Afanas'ev and Stesmans, 2000)."], "quench_ps": 15.3, "partly_crystallised": false, "density_g_cm3": 3.727, "optical_permittivity_zz": 3.238, "gap_ev": {"r2scan": 2.753, "hse06": 3.803, "dielectric_dependent_pbe0": 5.063, "dielectric_dependent_pbe0_with_vibrations": 4.829}, "cations": {"Si": {"anions_around": 4.0, "median_bond_angstrom": 1.663}, "Zn": {"anions_around": 3.536, "median_bond_angstrom": 1.983}}, "largest_force_left_ev_angstrom": 0.044, "structure_from_learned_potential": {"lattice_angstrom": [[11.85, 0.0, 0.0], [0.0, 11.85, 0.0], [0.0, 0.0, 11.85]], "sites_fractional": [["O", 0.9034, 0.3734, 0.7319], ["O", 0.8962, 0.5079, 0.9088], ["O", 0.1537, 0.9291, 0.3428], ["O", 0.9831, 0.9231, 0.8544], ["Si", 0.7308, 0.6306, 0.2008], ["O", 0.1479, 0.8913, 0.711], ["O", 0.2351, 0.7575, 0.5115], ["Zn", 0.0054, 0.3963, 0.0023], ["O", 0.2728, 0.9268, 0.1528], ["Si", 0.3983, 0.5168, 0.5259], ["Zn", 0.3037, 0.533, 0.0977], ["Zn", 0.8449, 0.3951, 0.5058], ["Zn", 0.9795, 0.1335, 0.1095], ["Si", 0.6307, 0.5231, 0.6515], ["Si", 0.7455, 0.9798, 0.9613], ["Si", 0.622, 0.4075, 0.8883], ["N", 0.3197, 0.3313, 0.7053], ["O", 0.2247, 0.0751, 0.7956], ["Si", 0.2129, 0.4131, 0.6575], ["Si", 0.656, 0.7561, 0.9584], ["O", 0.03, 0.7136, 0.5964], ["O", 0.334, 0.8036, 0.3263], ["O", 0.4359, 0.6362, 0.1163], ["N", 0.0626, 1.0, 0.0628], ["Si", 0.4791, 0.9946, 0.7491], ["Zn", 0.8063, 0.872, 0.193], ["O", 0.9684, 0.4933, 0.5244], ["Zn", 0.8289, 0.3501, 0.1939], ["O", 0.6439, 0.8932, 0.9874], ["O", 0.6671, 0.878, 0.446], ["N", 0.0042, 0.1698, 0.6785], ["Si", 0.2783, 0.928, 0.2888], ["O", 0.4225, 0.6439, 0.4723], ["O", 0.0398, 0.6809, 0.3217], ["Zn", 0.4417, 0.0268, 0.4896], ["Zn", 0.2148, 0.1545, 0.3878], ["O", 0.9258, 0.1209, 0.2682], ["N", 0.6562, 0.685, 0.0875], ["N", 0.6941, 0.4761, 0.7788], ["O", 0.4529, 0.0808, 0.6444], ["Si", 0.9886, 0.8978, 0.991], ["Zn", 0.6764, 0.2139, 0.3801], ["O", 0.7006, 0.4763, 0.5399], ["O", 0.3731, 0.5098, 0.834], ["N", 0.7591, 0.7281, 0.8657], ["O", 0.4034, 0.4306, 0.4214], ["Si", 0.9367, 0.6132, 0.5719], ["O", 0.3728, 0.9064, 0.7525], ["Zn", 0.9781, 0.8297, 0.7136], ["N", 0.9365, 0.8685, 0.4021], ["N", 0.0136, 0.7548, 0.0158], ["O", 0.8673, 0.1936, 0.8496], ["Zn", 0.6904, 0.6222, 0.4571], ["O", 0.4947, 0.1012, 0.1528], ["Zn", 0.613, 0.3901, 0.1368], ["O", 0.763, 0.9986, 0.8301], ["O", 0.5313, 0.8795, 0.2667], ["Si", 0.5394, 0.609, 0.0296], ["O", 0.428, 0.252, 0.3064], ["N", 0.8649, 0.6057, 0.6984], ["Si", 0.0994, 0.2037, 0.5698], ["Si", 0.7334, 0.9526, 0.7069], ["Zn", 0.5104, 0.7308, 0.2283], ["O", 0.5196, 0.3445, 0.8202], ["N", 0.8218, 0.2405, 0.4568], ["O", 0.5365, 0.6962, 0.9196], ["Si", 0.8429, 0.4874, 0.7833], ["Si", 0.3491, 0.3633, 0.3136], ["O", 0.9566, 0.3418, 0.3063], ["N", 0.5625, 0.0814, 0.3775], ["Si", 0.3583, 0.7659, 0.4573], ["Zn", 0.3244, 0.1744, 0.6834], ["O", 0.7354, 0.1079, 0.0128], ["Zn", 0.8186, 0.8966, 0.5061], ["N", 0.0476, 0.1647, 0.4408], ["Zn", 0.6658, 0.1334, 0.1683], ["Zn", 0.4318, 0.0808, 0.0072], ["O", 0.853, 0.9244, 0.0322], ["Si", 0.9728, 0.2652, 0.7904], ["Si", 0.2473, 0.5618, 0.8423], ["Si", 0.2062, 0.9834, 0.0456], ["N", 0.2312, 0.8945, 0.9368], ["O", 0.5953, 0.9219, 0.708], ["O", 0.4961, 0.0574, 0.8666], ["N", 0.5687, 0.4734, 0.0046], ["Zn", 0.0987, 0.4039, 0.2585], ["O", 0.7718, 0.5047, 0.1796], ["O", 0.3544, 0.4322, 0.1995], ["Si", 0.4259, 0.413, 0.7486], ["Zn", 0.0103, 0.648, 0.1533], ["O", 0.2697, 0.5138, 0.5769], ["Si", 0.2472, 0.935, 0.8019], ["Zn", 0.1709, 0.7448, 0.9551], ["O", 0.7212, 0.9914, 0.248], ["N", 0.9003, 0.2695, 0.0652], ["O", 0.1212, 0.3387, 0.5903], ["Zn", 0.0088, 0.0067, 0.3556], ["N", 0.8131, 0.8373, 0.6686], ["Zn", 0.1008, 0.7983, 0.4312], ["N", 0.6797, 0.2816, 0.2295], ["O", 0.761, 0.0396, 0.6074], ["N", 0.4903, 0.4856, 0.6367], ["O", 0.438, 0.8594, 0.5165], ["O", 0.704, 0.3119, 0.9419], ["O", 0.2354, 0.691, 0.8007], ["N", 0.8419, 0.7206, 0.2289], ["O", 0.1613, 0.4901, 0.761], ["Si", 0.6202, 0.951, 0.3373], ["Si", 0.9166, 0.7352, 0.3514], ["Si", 0.4544, 0.1201, 0.2842], ["O", 0.2164, 0.5781, 0.9756], ["Zn", 0.1881, 0.7259, 0.6575], ["N", 0.0745, 0.2985, 0.8819], ["N", 0.3382, 0.0503, 0.3395], ["O", 0.8556, 0.6683, 0.4633], ["O", 0.6377, 0.6397, 0.3063], ["O", 0.2675, 0.1085, 0.0262], ["N", 0.6492, 0.67, 0.6386], ["O", 0.0595, 0.4926, 0.1317], ["O", 0.2186, 0.3211, 0.3347], ["Si", 0.9365, 0.2201, 0.3664], ["Si", 0.8069, 0.227, 0.968], ["O", 0.22, 0.1391, 0.5631], ["Zn", 0.0564, 0.0388, 0.7601], ["Si", 0.7639, 0.7102, 0.7227], ["Zn", 0.5757, 0.8003, 0.5743], ["Zn", 0.8608, 0.1604, 0.592], ["Zn", 0.1827, 0.1942, 0.9175], ["Zn", 0.8974, 0.6702, 0.9372]]}, "structure_after_r2scan": {"lattice_angstrom": [[12.077, 0.141, -0.134], [0.141, 11.8, -0.096], [-0.134, -0.096, 11.7]], "sites_fractional": [["O", 0.8988, 0.3702, 0.7303], ["O", 0.8914, 0.5075, 0.9103], ["O", 0.1552, 0.9326, 0.3414], ["O", 0.9871, 0.9196, 0.8502], ["Si", 0.7324, 0.6329, 0.2011], ["O", 0.1588, 0.896, 0.7081], ["O", 0.2335, 0.7601, 0.5105], ["Zn", 0.002, 0.3947, 0.0043], ["O", 0.273, 0.9255, 0.1533], ["Si", 0.3938, 0.517, 0.5258], ["Zn", 0.3155, 0.5392, 0.0952], ["Zn", 0.8441, 0.3927, 0.5093], ["Zn", 0.9798, 0.1331, 0.1098], ["Si", 0.6275, 0.5205, 0.6474], ["Si", 0.7494, 0.9805, 0.9631], ["Si", 0.6241, 0.4085, 0.8857], ["N", 0.3247, 0.3312, 0.7001], ["O", 0.2316, 0.0776, 0.7986], ["Si", 0.2155, 0.4118, 0.6559], ["Si", 0.6566, 0.76, 0.959], ["O", 0.0265, 0.7097, 0.6071], ["O", 0.3327, 0.8033, 0.3266], ["O", 0.4422, 0.6396, 0.1159], ["N", 0.0655, 0.0, 0.0609], ["Si", 0.4816, 0.9961, 0.7522], ["Zn", 0.8139, 0.8766, 0.1987], ["O", 0.9668, 0.4889, 0.5263], ["Zn", 0.8256, 0.3481, 0.1952], ["O", 0.6497, 0.8978, 0.9909], ["O", 0.666, 0.8773, 0.446], ["N", 0.0059, 0.1666, 0.6775], ["Si", 0.2785, 0.9295, 0.2902], ["O", 0.4175, 0.6434, 0.4745], ["O", 0.0407, 0.6774, 0.3236], ["Zn", 0.4414, 0.028, 0.4905], ["Zn", 0.2148, 0.1563, 0.3882], ["O", 0.9234, 0.1176, 0.2664], ["N", 0.6569, 0.6879, 0.0871], ["N", 0.6928, 0.476, 0.7764], ["O", 0.4524, 0.0815, 0.6472], ["Si", 0.9908, 0.8977, 0.9899], ["Zn", 0.6767, 0.2144, 0.3808], ["O", 0.6981, 0.4724, 0.5362], ["O", 0.3744, 0.5096, 0.8337], ["N", 0.757, 0.7296, 0.8659], ["O", 0.3966, 0.4313, 0.4184], ["Si", 0.9363, 0.6103, 0.5753], ["O", 0.3803, 0.9069, 0.7568], ["Zn", 0.9643, 0.8205, 0.7195], ["N", 0.9376, 0.8682, 0.4019], ["N", 0.0162, 0.7544, 0.0134], ["O", 0.8687, 0.1917, 0.848], ["Zn", 0.6943, 0.6227, 0.4589], ["O", 0.4937, 0.0995, 0.1535], ["Zn", 0.6157, 0.3953, 0.1376], ["O", 0.7659, 0.9963, 0.8308], ["O", 0.5251, 0.8854, 0.2689], ["Si", 0.5424, 0.6143, 0.0267], ["O", 0.4234, 0.2512, 0.3046], ["N", 0.8608, 0.6038, 0.6987], ["Si", 0.0992, 0.2016, 0.5707], ["Si", 0.7316, 0.953, 0.7055], ["Zn", 0.5146, 0.7357, 0.2294], ["O", 0.524, 0.344, 0.8166], ["N", 0.8237, 0.2377, 0.4564], ["O", 0.5378, 0.7036, 0.918], ["Si", 0.8385, 0.4859, 0.7828], ["Si", 0.3436, 0.3622, 0.3095], ["O", 0.9542, 0.3407, 0.3074], ["N", 0.5614, 0.0841, 0.381], ["Si", 0.3552, 0.767, 0.4597], ["Zn", 0.3222, 0.1724, 0.6867], ["O", 0.7389, 0.1105, 0.0131], ["Zn", 0.8173, 0.894, 0.5036], ["N", 0.0493, 0.1647, 0.4379], ["Zn", 0.6595, 0.1344, 0.1653], ["Zn", 0.4253, 0.0786, 0.0081], ["O", 0.8584, 0.926, 0.0334], ["Si", 0.9712, 0.2623, 0.7905], ["Si", 0.2494, 0.5614, 0.8422], ["Si", 0.2065, 0.984, 0.0456], ["N", 0.2356, 0.8949, 0.9361], ["O", 0.5968, 0.9243, 0.7087], ["O", 0.4987, 0.0598, 0.872], ["N", 0.5707, 0.4771, 0.0018], ["Zn", 0.0917, 0.4028, 0.2609], ["O", 0.7664, 0.5033, 0.1813], ["O", 0.3484, 0.4286, 0.1941], ["Si", 0.4282, 0.4123, 0.7463], ["Zn", 0.0131, 0.6491, 0.1501], ["O", 0.2682, 0.5136, 0.5768], ["Si", 0.2557, 0.9368, 0.8021], ["Zn", 0.171, 0.7477, 0.9527], ["O", 0.7163, 0.9895, 0.249], ["N", 0.9005, 0.2703, 0.066], ["O", 0.1229, 0.3363, 0.592], ["Zn", 0.0096, 0.0074, 0.3622], ["N", 0.806, 0.8338, 0.6656], ["Zn", 0.1042, 0.8007, 0.4224], ["N", 0.6791, 0.2823, 0.2298], ["O", 0.7595, 0.0404, 0.6078], ["N", 0.489, 0.4853, 0.635], ["O", 0.4351, 0.8599, 0.5189], ["O", 0.7071, 0.313, 0.9398], ["O", 0.2345, 0.6898, 0.7992], ["N", 0.844, 0.7194, 0.2272], ["O", 0.1646, 0.4865, 0.7629], ["Si", 0.6184, 0.9534, 0.338], ["Si", 0.9186, 0.7322, 0.3525], ["Si", 0.4528, 0.1188, 0.2853], ["O", 0.2199, 0.58, 0.9767], ["Zn", 0.1839, 0.7312, 0.6564], ["N", 0.0717, 0.2979, 0.8828], ["N", 0.3392, 0.0511, 0.341], ["O", 0.8586, 0.6678, 0.4638], ["O", 0.6425, 0.6461, 0.3072], ["O", 0.2653, 0.1095, 0.032], ["N", 0.6469, 0.6678, 0.633], ["O", 0.054, 0.4912, 0.1331], ["O", 0.2165, 0.3209, 0.3312], ["Si", 0.9348, 0.2188, 0.3655], ["Si", 0.8087, 0.2267, 0.9671], ["O", 0.2176, 0.1341, 0.5649], ["Zn", 0.0645, 0.0316, 0.7527], ["Si", 0.7587, 0.7087, 0.7209], ["Zn", 0.5744, 0.8016, 0.5716], ["Zn", 0.8611, 0.156, 0.5928], ["Zn", 0.1801, 0.1937, 0.9203], ["Zn", 0.8968, 0.6704, 0.9376]]}, "run_times": ["r²SCAN and HSE06 on the channel's crystal in our DFT code (8 atoms): 26 s on 16 vCPUs (Intel Xeon).", "melt, quench and vibrations of the glass with PET-MAD, 6 runs (129 atoms): 1,399 to 3,951 s each on 4 vCPUs (AMD EPYC, Intel Xeon).", "r²SCAN relaxation of the glass in our DFT code, 6 runs (129 atoms): 136 to 1,018 s each on 16 vCPUs (Intel Xeon).", "levels of the glass in our DFT code, once with HSE06 and twice with dielectric-dependent PBE0, 6 runs (129 atoms): 317 to 816 s each on 16 vCPUs (AMD EPYC, Intel Xeon).", "melt and quench of the insulator on the channel with PET-MAD, 10 runs (254 atoms): 746 to 2,133 s each on 16 vCPUs (AMD EPYC, Intel Xeon).", "r²SCAN relaxation of the stack in our DFT code, 10 runs (254 atoms): 187 to 436 s each on 16 vCPUs (AMD EPYC, Intel Xeon)."]}